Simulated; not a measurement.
{"formula": "SnTa(PO4)3", "space_group": "R3c", "property": "Bader charges", "method": {"name": "r²SCAN, with Bader's analysis of the density", "program": "our DFT code", "known_error": "In our tests on over 100 crystals, our DFT code's and VASP's mean charges of an element differed by 0.01 e in the median, and by about 0.3 e at most, in perchlorates, where our DFT code's match a calculation with all the electrons."}, "notes": ["Sites are numbered by element in the order of the structure's list, and are given only where an element's atoms differ by 0.05 e or more.", "A Bader charge is not an oxidation state: in a salt it's usually smaller, and in an alloy it also counts how the atoms share the space.", "Our own script averages the atoms' charges, and gives any maximum of the density on a bond between two like atoms of a non-metal or metalloid to those atoms.", "The values leave out spin–orbit coupling.", "The remaining notes are on the crystal's structure and ground state.", "In a wide-gap oxide of Ti, V, Nb, Ta, Mo or W, the gap in r²SCAN is typically 0 to 15% below the measured edge of absorption, by our tests."], "values": {"mean_charges_e": {"Sn": 2.84, "Ta": 3.18, "P": 3.93, "O": -1.48}, "charges_of_unlike_sites_e": {"O1": -1.44, "O2": -1.52, "O3": -1.51, "O4": -1.47}, "mean_basin_volumes_Å3": {"Sn": 9.1, "Ta": 8.9, "P": 2.7, "O": 16.5}}, "structure": {"cell": {"a": 8.667, "c": 22.494}, "sites": [["Sn", "6a", 0, 0, -0.0002], ["Ta", "6a", 0, 0, 0.212], ["P", "18b", 0.002, 0.2861, 0.1046], ["O", "18b", 0.0377, 0.2012, 0.7609], ["O", "18b", 0.0401, 0.2094, 0.0498], ["O", "18b", 0.1566, 0.4716, 0.1138], ["O", "18b", 0.1674, 0.4683, 0.826]], "relaxed_in": "r²SCAN", "starting_structure": "a calculated one from the Materials Project"}, "ground_state": {"method": "r²SCAN", "program": "our DFT code", "energy_above_hull_meV_per_atom": 0, "magnetic_order": "none"}, "notes_on_the_results": {"notes": ["The basins leave out 8% of the cell, where the density is under 0.001 electrons per bohr³."]}, "run_times": {"this_property": ["Our DFT code, r²SCAN single point with Bader charges (34 atoms, 108 k-points): 25 s on 16 vCPUs (AMD EPYC)."]}}